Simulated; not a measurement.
{"formula": "BaZn2As2", "space_group": "I4/mmm", "property": "relaxed structure and formation energy", "method": {"name": "r²SCAN", "program": "dft", "known_error": "On compounds other than oxides and halides in our tests, it missed measured formation enthalpies by 0.06 eV per atom and volumes by 1.6% on average. Its competing phases and elements may have used any of our builds. Put on one zero, their energies agreed within 0.13 meV per atom in nine of ten, but about one magnetic run in fifty ended in another state."}, "notes": ["A learned potential took the relaxation's first steps, and DFT finished it. No distortion of lower symmetry was looked for, except any that an order of spins or orbitals brings, so the crystal may be unstable against one.", "The hull is built from a list of measured and predicted phases of these elements, in the same method. Most of those were relaxed by a learned potential and then loosely by DFT, which in a few left the potential's cell as it was.", "The formation energy is relative to bcc Ba, hcp Zn and black As (not its usual form).", "A real form can lie above another if it is made at high pressure or temperature. DFT can also misrank two forms, as r²SCAN puts rutile above anatase, and hcp Co above bcc."], "caution": "Some of these results are doubtful; see the notes after them.", "values": {"formation_energy_eV_per_atom": -0.812, "energy_above_hull_meV_per_atom": 28, "cohesive_energy_eV_per_atom": 2.96, "band_gap_eV": 0.0, "states_at_fermi_level_per_eV_per_atom": 0.007, "unenhanced_sommerfeld_coefficient_mJ_per_K2_per_mol_of_atoms": 0.016, "density_g_per_cm3": 6.02, "volume_Å3_per_atom": 23.06, "magnetic_order": "none", "dimensions_of_bonding": 3, "is_polar": false, "nearest_neighbours_Å": {"Zn–As": 2.56, "Ba–As": 3.47}, "neighbours": {"Ba": "8 As at 3.47 Å [BaAs₈ cube]", "Zn": "4 As at 2.56 Å and 4 Zn at 2.91 Å [ZnAs₄ tetrahedron]", "As": "4 Zn at 2.56 Å and 4 Ba at 3.47 Å"}, "shortest_distances_of_other_pairs_Å": {"Ba–Zn": 3.98}, "lowest_mixture_of_other_formulas": [{"formula": "Ba2Zn2As3", "space_group": "C2/m", "share_of_atoms": 0.688, "formation_energy_eV_per_atom": -0.957, "structure_is_by_analogy": true}, {"formula": "Zn3As2", "space_group": "I4_1/acd", "share_of_atoms": 0.263, "formation_energy_eV_per_atom": -0.221, "structure_is_from": "the Materials Project"}, {"formula": "BaZn13", "space_group": "Fm-3c", "share_of_atoms": 0.049, "formation_energy_eV_per_atom": -0.216, "structure_is_from": "the Materials Project"}], "energy_above_that_mixture_meV_per_atom": -85}, "measured": ["The measured band gap is 0.23 eV, from 190 to 310 K, from the intrinsic electrical conductivity, on a polycrystal, taken here to be of the form with space group I4/mmm (Xiao et al., arXiv:1502.03522, 2015).", "A measured gap includes the effects of vibrations and of spin–orbit coupling, which usually narrow it, and an optical one is lower again by the exciton's binding. Where the gap is indirect, a value that isn't said to be direct or indirect may be the lowest direct gap.", "Measured: band gap 0.23 eV (tetragonal ThCr2Si2-type (beta), ceramic, four-probe dc conductivity).", "Measured on BaZn2As2 (Pnma): volume 23.19 Å³/atom (diffraction)."], "structure": {"cell": {"a": 4.113, "c": 13.636}, "sites": [["Ba", "2a", 0, 0, 0], ["Zn", "4d", 0, 0.5, 0.25], ["As", "4e", 0, 0, 0.3617]], "relaxed_in": "r²SCAN", "before_relaxation": {"source": "a calculated one from the Materials Project", "space_group": "I4/mmm", "cell": {"a": 4.108, "c": 13.622}, "sites": [["Ba", "2a", 0, 0, 0], ["Zn", "4d", 0, 0.5, 0.25], ["As", "4e", 0, 0, 0.3614]]}}, "notes_on_the_results": {"notes": ["The states at the Fermi level are averaged over about 0.1 eV. The mesh of k-points doesn't resolve so few, so they and the Sommerfeld coefficient are only rough.", "Through its 8 As, Ba shares faces with 4 Ba, edges with 4 Ba and 8 Zn, and corners with 16 Zn. Through its 4 As, Zn shares edges with 4 Ba and 4 Zn, and corners with 8 Ba and 4 Zn (Zn–As–Zn 107°).", "The crystal lies 28 meV per atom above another structure of this formula, a measured one (COD 7221354) in space group Pnma. That structure has a formation energy of −0.840 eV per atom and 23.2 Å³ per atom, and is listed with 20 atoms in its primitive cell. On its own mesh of k-points, that structure's gap is 0.6 eV in r²SCAN (a full calculation, which looks between those k-points, may find it up to 1 eV narrower, or closed).", "The relaxed crystal is itself among the listed phases, one from the Materials Project, and the Materials Project or the COD lists a sample in its space group.", "No lower state came from starting with parallel spins.", "Any gap is under 0.05 eV, as the valence and conduction bands touch or nearly do. They are at most 0.04 eV apart.", "Its bands, in r²SCAN, touch or overlap only slightly, and that functional can close a real gap."]}, "run_times": {"relaxation_and_ground_state": ["r²SCAN single point, 6 runs (5 atoms): from 6 s (72 k-points, spin-polarised) to 12 s (800 k-points) on 4 vCPUs (AMD EPYC), summing to 46 s.", "r²SCAN relaxation (5 atoms, 147 k-points, 5 steps): 8 s on 4 vCPUs (AMD EPYC).", "r²SCAN single point with band energies, 2 runs (5 atoms, 400 k-points): 6 s (bands at 6 k-points) and 15 s (bands at 172 k-points) on 4 vCPUs (AMD EPYC).", "r²SCAN single point with band energies (5 atoms, 400 k-points, bands at 625 k-points): 10 s on 16 vCPUs (AMD EPYC).", "Together these used 7.7 vCPU-minutes."]}}